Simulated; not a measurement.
{"property": "structure and energy of a dislocation's core", "host": "Ir", "host_structure": "fcc", "dislocation": "1/2⟨110⟩ edge dislocation", "burgers_vector": "1/2⟨110⟩, 2.71 Å long", "line": "⟨112⟩", "glide_plane": "{111}", "series": "The 1/2⟨110⟩ edge dislocation by host and by form, and the dislocations of Ir.", "cell": "A periodic cell of 372 atoms, 4.7 Å long along the line, has two straight dislocations of opposite sign. Each lies 24 Å from the nearest other, and the cell was strained to cancel its mean normal stresses across the line, which leaves shear stresses of up to 1.8 GPa. Like dislocations repeat every 42 Å on a glide plane, which makes a split or spread core narrower than a lone one.", "method": "Plane-wave PAW DFT, at 0 K, with no vibrations or spin–orbit coupling. Every run has a cutoff of 330 eV (the middle of its fade, and below the program's default for many elements), with the DFT code's larger frozen core for Ir, and Gaussian smearing of 0.25 eV. PBEsol relaxed the structures, at its own lattice. The values in r²SCAN and RPBE are single points on those, scaled to each one's own volume. Each supercell's energy follows the DFT code's search for lower electronic states, magnetic ones included. Forces are under 0.005 eV/Å on a 1×1×4 k-mesh that is shifted by a quarter step. The final energies are on nine shifted meshes, of 1×1×8 in PBEsol, r²SCAN and RPBE. Their mean stands for one with 3×3 points across the line, and twice as many along it as each has.", "search": "Classical potentials, fitted to other crystals of this sort or to this one, relaxed 60 starts from elasticity, some after heating. DFT relaxed 2 of their lowest results. Only neutral cells of this period were tried.", "definition": "Energies are for each Å of one dislocation, as the mean of the two. The excess is over the same atoms in the perfect crystal, and depends on this cell. The core's energy is that less the array's anisotropic elastic energy, for unsplit dislocations with a core radius of b. So it includes the splitting, whose width this cell sets. The excess volume is the cell's over the crystal's for the same atoms, at the crystal's length along the line. It includes the change that would cancel the final meshes' mean normal stresses across the line, by linear elasticity.", "known_errors": "Three cores were compared with electron micrographs, within a check that failed on semiconductors. r²SCAN makes Al's Lomer core compact, as seen. In PBEsol, Ti's prismatic edge is 7% too narrow, and the partials of Al's 60° dislocation are 24% too far apart (18–36% by other fits, with 30% allowed). Energies, bond lengths and all other cores, including every bcc one, are unchecked. In 8 split or spread cores, a cell with about a third fewer atoms raised the core's energy by 0.02 eV/Å (13%) on average, so a lone dislocation's is probably much lower, as the cell squeezes the splitting. Those tests of size had coarser k-meshes. The structure and its widths are from the relaxation's coarse mesh. In 58 tests of r²SCAN, PBEsol and RPBE on small cells, these settings gave forces within 0.5% of those at 600 eV with the default cores.", "excess_energy_eV_per_ang": {"PBEsol": 2.204, "r²SCAN": 2.18, "RPBE": 1.962}, "agreement": "They span 0.242 eV/Å, or 11% of their mean size.", "in_PBEsol": {"core_energy_eV_per_ang": 0.319, "elastic_energy_eV_per_ang": 1.885, "prefactor_K_eV_per_ang": 1.166, "excess_volume_ang3_per_ang": 3.6, "crystal": {"lattice_ang": {"a": 3.831}, "stiffness_GPa": {"C11": 643, "C12": 255, "C44": 284}}}, "structure_in_PBEsol": {"about": "z is along the line, and y normal to {111}. The atoms nearest to a core are given as element, x, y and z in Å from its middle, and Löwdin charge in e (less the cell's mean).", "cell_ang": [[42.24, 0.0, 0.0], [0.07, 26.55, 2.35], [0.0, 0.0, 4.69]], "one of the two cores": {"atoms_unlike_the_crystal's_by_common_neighbour_analysis_in_4.69_ang_of_line": {"hcp": 8, "other": 9}, "least_and_greatest_Voronoi_volume_percent_over_the_crystal's": [-3.4, 8.4], "x_ang_at_which_the_edge_component's_slip_reaches_10_25_50_75_and_90_percent": [-9.2, -4.7, 0.0, 4.8, 9.2], "atoms": ["Ir -0.19 -0.96 4.48 -0.01", "Ir 1.10 -0.97 2.15 -0.01", "Ir -1.48 -0.97 2.15 -0.01", "Ir 2.38 -0.99 4.52 -0.01", "Ir -2.76 -0.98 4.53 -0.01", "Ir -0.21 1.30 1.11 0.00", "Ir 1.24 1.30 3.45 0.00", "Ir 3.66 -0.98 2.20 -0.01", "Ir -1.66 1.30 3.44 0.00", "Ir -4.04 -0.96 2.21 -0.01", "Ir 2.71 1.30 1.07 -0.01", "Ir -3.15 1.32 1.04 -0.01", "Ir 4.94 -0.95 4.58 -0.01", "Ir -5.33 -0.91 4.60 -0.01", "Ir 4.23 1.33 3.32 -0.02", "Ir 6.23 -0.88 2.27 -0.01", "Ir -4.68 1.36 3.29 -0.02", "Ir -6.62 -0.83 2.28 -0.01", "Ir 5.72 1.37 0.89 -0.01", "Ir 7.53 -0.79 4.64 -0.01", "Ir -6.14 1.41 0.87 -0.01", "Ir -7.92 -0.74 4.65 -0.01", "Ir 7.14 1.43 3.19 0.00", "Ir 8.84 -0.72 2.32 -0.01", "Ir -7.56 1.48 3.18 0.00", "Ir -9.23 -0.66 2.33 -0.01", "Ir 8.54 1.50 0.83 0.00", "Ir 10.16 -0.64 4.68 -0.01", "Ir -10.56 -0.59 4.69 -0.01", "Ir -8.96 1.55 0.82 0.00", "Ir 11.49 -0.58 2.35 0.00", "Ir 9.93 1.56 3.16 0.01", "Ir -11.89 -0.52 2.35 0.00", "Ir -10.34 1.62 3.15 0.01", "Ir -0.20 -3.21 1.45 0.01", "Ir 1.10 -3.21 3.80 0.01", "Ir -1.49 -3.21 3.80 0.01", "Ir 12.83 -0.51 0.01 0.00", "Ir 11.31 1.63 0.80 0.00", "Ir 2.40 -3.21 1.46 0.01"]}}, "run_times": ["PBEsol relaxations of a clean dipole's atoms and cell, in the DFT code (372 atoms): 194 s on one H200.", "PBEsol single point of a clean dipole, with a search for lower electronic states, in the DFT code, 9 runs (372 atoms): 178 to 224 s each on one H100.", "r²SCAN single point of a clean dipole, with a search for lower electronic states, in the DFT code, 9 runs (372 atoms): 303 to 349 s each on one H100.", "RPBE single point of a clean dipole, with a search for lower electronic states, in the DFT code, 9 runs (372 atoms): 186 to 221 s each on one H100.", "PBEsol relaxations of a clean dipole's atoms and cell, in the DFT code (372 atoms): 238 s on one H100."]}